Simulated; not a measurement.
{"formula": "Cs2PtHgH6", "space_group": "P-3m1", "property": "orbital make-up of the electronic states", "method": {"name": "r²SCAN, with Löwdin's projections of the states", "program": "our DFT code", "known_error": "In our tests on 61 crystals, our DFT code and VASP agreed within 0.05 eV on a centre and 1 point on a share nine times in ten, but another choice of orbitals often changes a share by 10 to 60% of itself, and typically moves a centre by 0.1 eV, or by 0.3 for an early metal's d and 0.7 for a metal's p."}, "notes": ["Our DFT code projects the states on free atoms' orbitals, made orthogonal by Löwdin's method, and our own script averages over energy, so counts and shares are approximate.", "A shell's centre is the mean energy of the middle 80% of its filled states, over all its element's atoms, and its marks are the means around their 10% and 90% points. Its count includes its share of the bonds, so a formally empty shell has one too.", "Energies are from the valence-band top, and states are counted down to −12 eV, or −17 for Cs 5p and Hg 5d. A shell may have gaps between its marks, so its centre is a mean and needn't be a level. Weight in a distant band can pull a mark far out, and the centre too.", "The shares of the highest filled and the lowest empty state are means over any states that are degenerate with them. Those within 0.3 eV can differ, since a flatter band nearby can outweigh that state.", "The empty d shell of Cs isn't projected on, so the other atoms' shares take in part of that weight.", "These states are calculated without spin–orbit coupling, which would split Cs 5p, Hg 5d and Pt 5d.", "The remaining notes are on the crystal's structure and ground state.", "The gap in r²SCAN is typically 20 to 30% too narrow, by our tests.", "With spin–orbit coupling a gap in r²SCAN is usually too narrow, so it needn't be nearer the real one than the gap without."], "caution": "Some of these results are doubtful; see the notes after them.", "structure": {"cell": {"a": 6.03, "c": 8.072}, "sites": [["Cs", "2d", "1/3", "2/3", 0.1859], ["Pt", "1a", 0, 0, 0], ["Hg", "1b", 0, 0, 0.5], ["H", "6i", 0.1284, 0.8716, 0.8828]], "relaxed_in": "r²SCAN", "starting_structure": "a calculated one from the Alexandria database"}, "values": {"filled_shells": {"Cs 5p": {"electrons_per_atom": 6.0, "centre_eV": -7.39, "lower_mark_eV": -7.7, "upper_mark_eV": -6.9}, "Pt 5d": {"electrons_per_atom": 8.8, "centre_eV": -2.13, "lower_mark_eV": -4.5, "upper_mark_eV": -1.1}, "Hg 5d": {"electrons_per_atom": 10.0, "centre_eV": -5.18, "lower_mark_eV": -5.3, "upper_mark_eV": -5.1}, "H 1s": {"electrons_per_atom": 1.3, "centre_eV": -1.79, "lower_mark_eV": -5.1, "upper_mark_eV": -0.4}}, "shares_within_0.3_eV_of_the_valence_band_top_percent": {"H 1s": 77, "Pt 5d": 1, "Hg 5d": 1, "the rest": 21}, "shares_within_0.3_eV_of_the_conduction_band_bottom_percent": {"H 1s": 9, "Pt 5d": 2, "the rest": 88}, "shares_of_the_highest_filled_state_percent": {"H 1s": 78, "Hg 5d": 1, "the rest": 21}, "shares_of_the_lowest_empty_state_percent": {"H 1s": 8, "Pt 5d": 3, "the rest": 89}}, "ground_state": {"method": "r²SCAN", "program": "our DFT code", "energy_above_hull_meV_per_atom": 74, "magnetic_order": "none"}, "notes_on_the_results": {"notes": ["The highest energy at which Cs 5p holds most of the states is −7.22 eV, and the next band begins 1.90 eV above that.", "The rest of the states lies in shells that aren't named, such as most elements' outer s, or in no orbital, as between the atoms. At the conduction-band bottom it is so large that the named shells are a poor description. Most metals' empty p shells aren't projected on, so their neighbours' counts and shares take in part of that weight."]}, "run_times": {"this_property": ["Our DFT code, r²SCAN single point with density of states (10 atoms, 75 k-points, 847-point k-mesh for the density of states): 14 s on 16 vCPUs (Intel Xeon)."]}}